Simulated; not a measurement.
{"formula": "La2Au3GaAl4", "space_group": "P-4m2", "property": "electric field gradients and quadrupole couplings", "method": {"name": "r²SCAN", "program": "dft", "known_error": "These runs use's own PAW data, which differ from the ground state's."}, "notes": ["The gradients are for atoms at rest. Vzz is the tensor's principal value of largest size. A coupling is the size of eQVzz/h, for the isotope's tabulated quadrupole moment Q (Stone, IAEA, INDC(NDS)-0833, 2021). A site's number counts its element's sites in the structure's order.", "Spin–orbit coupling is left out, which can move the gradients at and beside Au. In our tests it moved some heavy elements' by next to nothing, and Bi's in Bi₂Se₃ by over half.", "At La, Ga, Al1, Al2 and Al3, a coarser mesh of k-points may change the gradient by up to a quarter, or by 0.04 × 10²¹ V/m² where it is small."], "structure": {"cell": {"a": 4.414, "c": 10.6}, "sites": [["La", "2g", 0, 0.5, 0.247], ["Au", "1a", 0, 0, 0], ["Au", "2g", 0, 0.5, 0.6283], ["Ga", "1b", 0.5, 0.5, 0], ["Al", "1c", 0.5, 0.5, 0.5], ["Al", "1d", 0, 0, 0.5], ["Al", "2g", 0, 0.5, 0.866]], "relaxed_in": "r²SCAN", "starting_structure": "a calculated one from the Alexandria database"}, "values": {"sites": {"La": {"Vzz_1e21_V_per_m2": 6.86, "asymmetry": 0.57, "isotope": "139La", "quadrupole_coupling_size_MHz": 34.2, "highest_NQR_line_MHz": 7.07}, "Au1": {"Vzz_1e21_V_per_m2": -23.0, "asymmetry": 0.0, "Vzz_axis": "along c", "isotope": "197Au", "quadrupole_coupling_size_MHz": 305, "highest_NQR_line_MHz": 152}, "Au2": {"Vzz_1e21_V_per_m2": 4.47, "asymmetry": 0.39, "Vzz_axis": "along c (towards a neighbouring Al)", "isotope": "197Au", "quadrupole_coupling_size_MHz": 59.1, "highest_NQR_line_MHz": 30.3}, "Ga": {"Vzz_1e21_V_per_m2": -8.95, "asymmetry": 0.0, "isotope": "69Ga", "quadrupole_coupling_size_MHz": 37.0, "highest_NQR_line_MHz": 18.5}, "Al1": {"Vzz_1e21_V_per_m2": -0.85, "asymmetry": 0.0, "isotope": "27Al", "quadrupole_coupling_size_MHz": 3.03, "highest_NQR_line_MHz": 0.908}, "Al2": {"Vzz_1e21_V_per_m2": -0.7, "asymmetry": 0.0, "isotope": "27Al", "quadrupole_coupling_size_MHz": 2.48, "highest_NQR_line_MHz": 0.743}, "Al3": {"Vzz_1e21_V_per_m2": 0.66, "asymmetry": 0.32, "isotope": "27Al", "quadrupole_coupling_size_MHz": 2.33, "highest_NQR_line_MHz": 0.685}}}, "ground_state": {"method": "r²SCAN", "program": "dft", "energy_above_hull_meV_per_atom": 0, "magnetic_order": "none"}, "notes_on_the_results": {"notes": ["By Löwdin's projections in the DFT code, Au1's d orbitals hold 9.55 electrons, and dxy + dx²−y² − (dxz + dyz)/2 − dz² is +0.01, with z along the axis of Vzz; Au2's d orbitals hold 9.52 electrons, and dxy + dx²−y² − (dxz + dyz)/2 − dz² is 0.00, with z along the axis of Vzz. These counts move charge from anions to cations, so they compare only between sites with like neighbours, and to about 0.03 electron. A positive imbalance makes Vzz more positive, but uneven p orbitals, which aren't counted, often outweigh it.", "The gradient at Au1 and Au2 is less sure than the known error says. Those of linear gold(I) were 11 to 38% too small, and those of square-planar gold(III) up to 1.9 mm/s off, most of all where the measured one is near zero."]}, "run_times": {"this_property": ["r²SCAN single point with electric field gradients (10 atoms, 1,960 k-points): 3.4 min on 4 vCPUs (Intel Xeon).", "r²SCAN single point with electric field gradients on a coarser k-mesh as a check (10 atoms, 968 k-points): 85 s on 4 vCPUs (Intel Xeon).", "r²SCAN single point (10 atoms, 432 k-points): 32 s on 4 vCPUs (AMD EPYC).", "Together these used 21 vCPU-minutes."]}}